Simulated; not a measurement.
{"formula": "Pt5ZnAl2", "space_group": "Cmmm", "property": "Bader charges", "method": {"name": "r²SCAN, with Bader's analysis of the density", "program": "our DFT code", "known_error": "In our tests on over 100 crystals, our DFT code's and VASP's mean charges of an element differed by 0.01 e in the median, and by about 0.3 e at most, in perchlorates, where our DFT code's match a calculation with all the electrons."}, "notes": ["Sites are numbered by element in the order of the structure's list, and are given only where an element's atoms differ by 0.05 e or more.", "A Bader charge is not an oxidation state: in a salt it's usually smaller, and in an alloy it also counts how the atoms share the space.", "Our own script averages the atoms' charges, and gives any maximum of the density on a bond between two like atoms of a non-metal or metalloid to those atoms.", "Electrons between the atoms, as in an electride, count as an atom's unless the density has a maximum there.", "The values leave out spin–orbit coupling."], "structure": {"cell": {"a": 7.35, "b": 7.985, "c": 3.946}, "sites": [["Pt", "2a", 0, 0, 0], ["Pt", "4e", 0.25, 0.25, 0], ["Pt", "4h", 0.28, 0, 0.5], ["Zn", "2b", 0.5, 0, 0], ["Al", "4j", 0, 0.2243, 0.5]], "relaxed_in": "r²SCAN", "starting_structure": "a calculated one, made by putting other elements into a structure from the Materials Project or the Crystallography Open Database and relaxing it with the learned potential PET-OMat"}, "values": {"mean_charges_e": {"Pt": -0.99, "Zn": 0.63, "Al": 2.15}, "charges_of_unlike_sites_e": {"Pt1": -0.93, "Pt2": -1.0, "Pt3": -1.0}, "mean_basin_volumes_Å3": {"Pt": 19.1, "Zn": 9.9, "Al": 5.2}}, "ground_state": {"method": "r²SCAN", "program": "our DFT code", "energy_above_hull_meV_per_atom": 4, "magnetic_order": "none"}, "run_times": {"this_property": ["Our DFT code, r²SCAN single point with Bader charges (8 atoms, 800 k-points): 30 s on 4 vCPUs (AMD EPYC)."]}}